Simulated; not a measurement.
{"formula": "Ba3Ag3Au2", "space_group": "Cmcm", "property": "plasma frequency and Fermi velocity", "method": {"name": "r²SCAN", "program": "The DFT code and BoltzTraP2 26.3.1", "known_error": "In our tests on 28 metals, its plasma frequencies missed the measured ones by 13% in the median and were mostly too high, most of all in the magnets Fe and FeSn, at 1.7 and 2.6 times the measured."}, "notes": ["BoltzTraP2 interpolated the bands from 525 irreducible k-points. The sums over the Fermi surface are at 300 K, without spin–orbit coupling. The plasma frequency is Drude's, unscreened. All electrons are taken to have one mean free path λ, which isn't calculated. Correlations that make electrons heavier are left out."], "structure": {"cell": {"a": 4.779, "b": 11.993, "c": 17.289}, "sites": [["Ba", "4c", 0, 0.1027, 0.25], ["Ba", "8f", 0, 0.374, 0.0899], ["Ag", "4c", 0, 0.81, 0.25], ["Ag", "8f", 0, 0.087, 0.0519], ["Au", "8f", 0, 0.3305, 0.6155]], "relaxed_in": "r²SCAN", "starting_structure": "a calculated one from the Alexandria database"}, "values": {"plasma_frequency_eV": 2.59, "rms_fermi_velocity_1e5_m_per_s": 4.34, "resistivity_times_mean_free_path_1e-16_ohm_m2": 34.1, "lowest_plasma_frequency_eV": 2.45, "highest_plasma_frequency_eV": 2.83, "resistivity_times_mean_free_path_along_best_axis_1e-16_ohm_m2": 29.7, "resistivity_times_mean_free_path_along_worst_axis_1e-16_ohm_m2": 36.9}, "ground_state": {"method": "r²SCAN", "program": "dft", "energy_above_hull_meV_per_atom": 16, "magnetic_order": "none"}, "notes_on_the_results": {"notes": ["The plasma frequency is 2.83 eV along c, 2.46 along b and 2.45 along a, with a root mean square of 2.59. On their own k-mesh, these sums have 0.42 states per eV and atom at the Fermi level.", "The resistivity times λ is 29.7 × 10⁻¹⁶ Ω m² along c, 36.8 along a and 36.9 along b, with a harmonic mean of 34.1."]}, "run_times": {"this_property": ["r²SCAN single point with band energies, 7 runs (16 atoms, 120 k-points): from 11 s (bands at 42 k-points) to 2.4 min (bands at 320 k-points) on 16 vCPUs, summing to 8.4 min.", "BoltzTraP2, band interpolation and Boltzmann transport, 4 runs (16 atoms, 8 bands): from 2 s (42 irreducible k-points) to 4 s (220 irreducible k-points) on 4 vCPUs (AMD EPYC), summing to 12 s.", "Together these used 2.2 vCPU-hours."]}}